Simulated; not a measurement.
{"formula": "ZnTiO3", "space_group": "R3c", "property": "point defect", "of": {"defect": "Li on Zn's site"}, "method": {"name": "r²SCAN supercell at one k-point, searched from several starting structures in PBEsol, relaxed in VASP, given its energies by single points in our DFT code, corrected for its size, and set against HSE06's band edges", "program": "VASP 6.6.1 for the supercells' structures, with our DFT code for their energies, our DFT code for the band edges and the permittivity, and pydefect 0.10.1 for the correction", "known_error": "Twenty-four acceptors' levels were 0.26 eV from measured ones on average, and mostly too deep; formation energies were 0.5 eV off for Schottky and Frenkel pairs, nearly all in halides, and a like calculation of neutral oxygen vacancies was 0.8 eV off. All those tests but the oxygen vacancies' had VASP's energies for the supercells, and not our DFT code's. The cells weren't relaxed again in our DFT code, which would usually change the energies only slightly."}, "notes": ["Charges from +3 to −1 were calculated, in a supercell of 80 atoms whose images lie 10.2 Å apart. There, at one mean-value k-point, away from Γ, VASP relaxed 14 defect structures with PBEsol, and then, with r²SCAN, the best at each charge that the defect held. A relaxation stops, often at its first step in the second functional, once it is predicted to gain under 4 meV more in the first or 8 meV in the second, and that gain is counted. One that runs out of steps may have up to 50 meV left. The size correction (after Kumagai and Oba) uses a static permittivity of 28 to 37 by axis.", "Its structure at a charge of +1 isn't described here, and may differ by bonds that are broken or made. Only the nearest neighbours are listed, so longer bonds may be left out. In such a compound of Ti, HSE06's gap may be too wide as well as too narrow, and the levels' depths err with it. The edges' error also passes into the formation energies of charged states, and of those with a shallow or localised carrier.", "The remaining notes are on the crystal's structure and ground state.", "A real form can lie above another if it is made at high pressure or temperature. DFT can also misrank two forms, as r²SCAN puts rutile above anatase, and hcp Co above bcc.", "In a wide-gap oxide of Ti, V, Nb, Ta, Mo or W, the gap in r²SCAN is typically 0 to 15% below the measured edge of absorption, by our tests."], "caution": "Some of these results are doubtful; see the notes after them.", "values": {"host_band_gap_eV": 4.57, "stable_charges": null, "transition_levels": [{"charges": "+2/+1", "above_valence_band_eV": null, "below_conduction_band_eV": null}, {"charges": "+1/-1", "above_valence_band_eV": null, "below_conduction_band_eV": null}], "formation_energy_with_fermi_level_at_valence_band_top_eV": {"+2": null, "+1": null, "-1": 2.39}, "formation_energy_with_fermi_level_in_mid_gap_eV": 0.1, "growth_for_these_energies": {"favours_the_defect": "most", "chemical_potentials_from_elements_at_0_K_eV": {"Li": -3.16, "Zn": -2.17}, "in_equilibrium_with": ["the phases into which the crystal would decompose, in its place", "O₂ gas at 1000 K and 1 bar", "solid ZnO from the Materials Project", "solid Li₂Zn₃Ti₆O₁₆ from the Materials Project"]}, "unpaired_electrons": {"+2": null, "+1": 0, "-1": 0}}, "structure": {"cell": {"a": 5.083, "c": 13.752}, "sites": [["Zn", "6a", 0, 0, 0], ["Ti", "6a", 0, 0, 0.2204], ["O", "18b", 0.0429, 0.3434, 0.2829]], "relaxed_in": "r²SCAN", "starting_structure": "a calculated one from the Materials Project"}, "ground_state": {"method": "r²SCAN", "program": "our DFT code", "energy_above_hull_meV_per_atom": 35, "magnetic_order": "none"}, "notes_on_the_results": {"notes": ["Aligned by the mean electrostatic potential, HSE06's valence-band top lies 0.78 eV below r²SCAN's, and its conduction-band bottom 0.54 eV above r²SCAN's, whose gap is 3.25 eV with the supercell's settings. Unless it is said below, a deep level stays put while those edges move, so its depth changes by that edge's shift.", "The formation energies and levels are from single points in our DFT code with r²SCAN, at the same k-point, on the structures that VASP relaxed: the perfect cell's and the defect's at charges of +3, +2, +1 and −1. The elements' energies are our DFT code's too, as the chemical potentials are. The structures, the spins, the orbitals that decide which states count and the trapped hole's binding are VASP's. So are r²SCAN's own gap and band edges above.", "At a charge of −1, it has 6 O at 2.04 to 2.24 Å, where Zn had 6 O at 2.01 to 2.24 Å. At a charge of +2, with one unpaired electron and 74% of the atoms' spin on two O, it has 4 O at 1.84 to 1.99 Å, where Zn had 6 O at 2.01 to 2.24 Å (of which 2 O are now 2.51 to 2.66 Å away), and lies 0.6 Å off the site, and one O atom has moved 1.5 Å off its site.", "These energies put the crystal 35 meV per atom above its competing phases of other formulas, so it is taken as level with them, which narrows the chemical potentials' range or fixes them.", "These further numbers aren't settled. At a charge of 0 the search for a trapped hole found one that is bound by 0.35 eV, but only 24% of it lies on its leading atom. The distortion that traps the hole costs 0.64 eV, so that its light would peak at 3.58 eV.", "The closed shell at a charge of +1 came out unstable beside a stable open one, from whose structure it wasn't started. So a lower form or spin of it may have been missed, and its energy and levels aren't settled. A charge of 0 may be stable too, since there is only a bound on its energy.", "These numbers aren't settled, and are only for information. With the Fermi level at the valence-band top, the formation energy came out at 1.66 eV at a charge of +1.", "O₂ is taken as no richer than at 1000 K and 1 bar, and all else is at 0 K. With the Fermi level less than 2.18 eV below the conduction-band bottom its energy is below zero, so it would form until it had pushed the Fermi level back.", "With two or more holes, this defect may have a lower structure than the search found, since two O atoms can then bond, and not every pair was tried. So the values that this is likeliest to change aren't given, and the others are for the structures that were found.", "The remaining notes are on the crystal's structure and ground state.", "Another structure of this formula, one from the Materials Project in space group R-3, lies 26 meV per atom below the crystal."]}, "run_times": {"this_property": ["Our DFT code, r²SCAN single point, 6 runs: from 6 s (10 atoms, 108 k-points) to 30 s (80 atoms, 1 k-point, spin-polarised, charged cell) on 4 vCPUs (Intel Xeon), summing to 1.9 min.", "Our DFT code, HSE06 single point with band energies (10 atoms, 4×4×4 k-mesh, bands at 2 k-points): 19 s on 16 vCPUs (AMD EPYC).", "Our DFT code, r²SCAN single point with band energies (10 atoms, 6×6×6 k-mesh, bands at 4 k-points): 11 s on 4 vCPUs (AMD EPYC).", "Our DFT code, r²SCAN DFPT Γ-point phonons, permittivity and Born charges with their ground state (10 atoms, 108 k-points, further k-points of its own for the field's response): 24 s on 4 vCPUs (AMD EPYC 9R45).", "pydefect, finite-size charge corrections, 22 runs: 2 to 5 s each on 4 vCPUs (AMD EPYC), summing to 54 s.", "Its runs, timed or not, include those on the perfect crystal, and any on an element, but not those behind its hull of competing phases."]}}